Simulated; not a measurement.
{"formula": "CsSr2Nb3O10", "space_group": "P4/mmm", "property": "electric field gradients and quadrupole couplings", "method": {"name": "r²SCAN", "program": "dft", "known_error": "In our tests on 74 crystals, 83 quadrupole couplings of various elements lay typically 10% from the measured ones, and within 25% four times in five, though small ones can be far off."}, "notes": ["The gradients are for atoms at rest. Vzz is the tensor's principal value of largest size. A coupling is the size of eQVzz/h, for the isotope's tabulated quadrupole moment Q (Stone, IAEA, INDC(NDS)-0833, 2021). A site's number counts its element's sites in the structure's order.", "The remaining notes are on the crystal's structure and ground state.", "The gap in r²SCAN is typically 20 to 30% too narrow, by our tests."], "values": {"sites": {"Cs": {"Vzz_1e21_V_per_m2": 2.09, "asymmetry": 0.0, "isotope": "133Cs", "quadrupole_coupling_size_MHz": 0.173, "highest_NQR_line_MHz": 0.037}, "Sr": {"Vzz_1e21_V_per_m2": 1.7, "asymmetry": 0.0, "isotope": "87Sr", "quadrupole_coupling_size_MHz": 12.5, "highest_NQR_line_MHz": 2.09}, "Nb1": {"Vzz_1e21_V_per_m2": -7.89, "asymmetry": 0.0, "Vzz_axis": "along c (towards a neighbouring O)", "isotope": "93Nb", "quadrupole_coupling_size_MHz": 61.1, "highest_NQR_line_MHz": 10.2}, "Nb2": {"Vzz_1e21_V_per_m2": 0.78, "asymmetry": 0.0, "Vzz_axis": "along c (towards a neighbouring O)", "isotope": "93Nb", "quadrupole_coupling_size_MHz": 6.04, "highest_NQR_line_MHz": 1.01}, "O1": {"Vzz_1e21_V_per_m2": -1.54, "asymmetry": 0.35, "isotope": "17O", "quadrupole_coupling_size_MHz": 0.95, "highest_NQR_line_MHz": 0.279}, "O2": {"Vzz_1e21_V_per_m2": -3.33, "asymmetry": 0.0, "isotope": "17O", "quadrupole_coupling_size_MHz": 2.06, "highest_NQR_line_MHz": 0.618}, "O3": {"Vzz_1e21_V_per_m2": -0.72, "asymmetry": 0.0, "isotope": "17O", "quadrupole_coupling_size_MHz": 0.448, "highest_NQR_line_MHz": 0.134}, "O4": {"Vzz_1e21_V_per_m2": 3.27, "asymmetry": 0.73, "isotope": "17O", "quadrupole_coupling_size_MHz": 2.03, "highest_NQR_line_MHz": 0.56}}}, "structure": {"cell": {"a": 3.944, "c": 15.415}, "sites": [["Cs", "1a", 0, 0, 0], ["Sr", "2g", 0, 0, 0.3562], ["Nb", "1d", 0.5, 0.5, 0.5], ["Nb", "2h", 0.5, 0.5, 0.2178], ["O", "2e", 0, 0.5, 0.5], ["O", "2h", 0.5, 0.5, 0.1036], ["O", "2h", 0.5, 0.5, 0.3736], ["O", "4i", 0, 0.5, 0.2443]], "relaxed_in": "r²SCAN", "starting_structure": "a calculated one from the Materials Project"}, "ground_state": {"method": "r²SCAN", "program": "dft", "energy_above_hull_meV_per_atom": 0, "magnetic_order": "none"}, "notes_on_the_results": {"notes": ["By Löwdin's projections, Nb1's d orbitals hold 3.09 electrons, and dxy + dx²−y² − (dxz + dyz)/2 − dz² is −0.11, with z along the axis of Vzz; Nb2's d orbitals hold 3.06 electrons, and dxy + dx²−y² − (dxz + dyz)/2 − dz² is −0.22, with z along the axis of Vzz. These counts move charge from anions to cations, so they compare only between sites with like neighbours, and to about 0.03 electron. A positive imbalance makes Vzz more positive, but uneven p orbitals, which aren't counted, often outweigh it."]}, "run_times": {"this_property": ["r²SCAN single point with electric field gradients (16 atoms, 196 k-points): 11 s on 4 vCPUs (AMD EPYC).", "r²SCAN single point (16 atoms, 196 k-points): 17 s on 4 vCPUs (AMD EPYC).", "Together these used 1.9 vCPU-minutes."]}}